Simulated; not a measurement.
{"formula": "LaOSe", "space_group": "I4/mmm", "property": "band gap", "method": {"name": "HSE06, without phonons or spin–orbit coupling, but for the values that name the coupling", "program": "dft", "known_error": "In our tests on 150 semiconductors to which it gave 1 to 4 eV, HSE06 missed the measured gap by 0.3 eV on average, and was up to about 1 eV too narrow in ionic ones."}, "notes": ["The change that spin–orbit coupling makes to the gap is from HSE06 made self-consistent with it.", "In our tests on 16 gaps under 4 eV, HSE06 with the coupling was 0.2 eV narrower than measured on average, and it can be 1 eV narrower in an ionic crystal.", "Coordinates of k are in the reciprocal axes of the conventional cell."], "structure": {"cell": {"a": 4.127, "c": 15.758}, "sites": [["La", "4e", 0, 0, 0.172], ["O", "4d", 0, 0.5, 0.25], ["Se", "4e", 0, 0, 0.4249]], "relaxed_in": "r²SCAN", "starting_structure": "a calculated one from the Alexandria database"}, "values": {"band_gap_eV": 2.12, "gap_type": "direct", "valence_top_at": "zone-boundary point k = (0, 0, 1)", "conduction_bottom_at": "zone-boundary point k = (0, 0, 1)", "least_direct_gap_eV": 2.12, "band_gap_with_spin_orbit_eV": 1.96, "least_direct_gap_with_spin_orbit_eV": 1.96}, "ground_state": {"method": "r²SCAN", "program": "dft", "energy_above_hull_meV_per_atom": 40, "band_gap_eV": 1.42, "magnetic_order": "none"}, "notes_on_the_results": {"notes": ["The remaining notes are on the crystal's structure and ground state.", "Another structure of this formula, one built by analogy with a form of LaOS, in space group Cmce, lies 11 meV per atom below the crystal."]}, "run_times": {"this_property": ["HSE06 single point with band energies (6 atoms, 147 k-points, bands at 4 k-points): 13 s on 16 vCPUs (Intel Xeon).", "r²SCAN+SOC single point with band energies (6 atoms, 75 k-points, with a search for the band edges over many further k-points): 8 s on 16 vCPUs (Intel Xeon).", "HSE06+SOC single point with band energies (6 atoms, 147 k-points, bands at 1 k-point): 91 s on 16 vCPUs (Intel Xeon).", "Together these used 30 vCPU-minutes."]}}